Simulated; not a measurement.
{"fragment": "H", "formula": "H", "covered_by": "Ni*, 24 in the cell, or 22.9 a nm²", "face": "δ-Ni₂Si(100)", "about": "Part of a network of reactions for the thermal atomic layer deposition of Ni2Si on itself. The slab was cut from the crystal at rev-vdW-DF2's lattice (a = 5.016, b = 3.715, c = 7.040 Å), and is 6.9 Å thick, with its lowest 44% of atoms held and Ni outermost. In rev-vdW-DF2 it had the lowest surface energy, by only 1 to 3%, of 57 endings of 9 low-index faces that aren't polar, each in its smallest cell, at chemical potentials midway between those of the film's equilibria with its two neighbouring solids. In rev-vdW-DF2's tests of this slab with Cl, CO and an adatom, a finer k-mesh than the energies' moved an energy of adsorption by up to 0.007 eV (0.5%), a wider cell (where the site was the same) by 0.009 eV (0.7%), and more held layers by 0.07 eV (5.0%), where the percentages are of those energies' mean size. The film is taken to be this form of the crystal, though it may grow in another, or be amorphous.", "method": "Plane-wave PAW DFT in our DFT code. rev-vdW-DF2 made the structures and vibrations, from starts that learned potentials proposed, and r²SCAN+rVV10, optB88-vdW and RPBE are single points on those structures. optB88-vdW is close kin to rev-vdW-DF2, so their agreement shows little. RPBE has no dispersion, so it binds large fragments too weakly, to the slab and to each other. A star marks what is adsorbed. Energies are electronic, with no zero-point energy unless they say so. PET-MAD ran with D3 dispersion. The slab is Ni48Si24, with its lowest 32 atoms held, in a cell of 1.05 nm² by 22.5 Å, with a dipole correction. Its k-mesh is 2×2 shifted for structures and 3×3 for energies, which are extrapolated from a Gaussian smearing of 0.2 eV. Each energy had a search for lower electronic states. rev-vdW-DF2's also tested for a magnet, and the other methods have spin only where it found one. In a bond or a structure the slab's atoms are marked (s) and the layer's (l), and z is from the slab's highest atom under the layer alone. Atoms count as bonded within 1.22 times the sum of their covalent radii plus 0.1 Å, and hollows of different stacking aren't told apart. Wavenumbers are with the slab held still, so by the reduced mass the stretch of a bond to one of its atoms is too low, by up to about half where that atom is much the lighter. The layer is held still too, so the stretch of a heavy atom's bond to one of its light atoms can be several times too low. The layer serves as the surface. Its atoms stay near their places in the lowest arrangement found in which all touch the slab, and none of the slab's moves by over about 1.8 Å. Each energy is taken against that layer alone. Whatever the equation names is added to the whole layer. Whether such a layer would form, or last at a process's temperature, isn't tested here.", "the_layer_alone_in_rev-vdW-DF2": {"copies_by_their_bonds": {"Ni to 1 Ni": 8, "Ni to 3 Ni and 2 Si": 4, "Ni to 3 Ni": 4, "Ni to 1 Ni and 1 Si": 4, "Ni to 4 Ni and 1 Si": 4}, "contacts_of_bonding_length_between_copies": {"Ni–Ni": 72}}, "known_errors": ["Against 9 binding energies of H, O and small molecules on Ru, Rh and Ir, derived from measurements, the mean absolute error was 0.33 eV (29% of the mean size) in rev-vdW-DF2, 0.49 (43%) in r²SCAN+rVV10, 0.33 (29%) in optB88-vdW and 0.29 (25%) in RPBE. In rev-vdW-DF2, all of them were too strong. RPBE's error is mostly that of NH₃ and two alkanes, which it binds too weakly or not at all. In rev-vdW-DF2, 7 differences between them of over 0.2 eV (0.61 on average) were 25% off, and 100% had the right sign. So rev-vdW-DF2 missed our pass mark (0.2 eV and 25%, with differences under 50% off and 85% right in sign). Trends between faces are barely tested. No measured case had a halogen, a precursor or a large ligand, or was on Mo or a compound.", "That check is of clean faces. Among spectators only two values were checked, water's binding among O on Ru and CO's barrier to burning among O on Rh (with 0.44 of a layer, against the measured 0.5), and the mean absolute error was 0.18 eV (20% of the mean size) in rev-vdW-DF2, 0.33 (37%) in r²SCAN+rVV10, 0.18 (21%) in optB88-vdW and 0.27 (30%) in RPBE. These are too few for a pass.", "A lower arrangement may exist. A fragment that is no step's reactant has seldom had such a start.", "Of 161 random states and tops on covered faces, a search twice as long from another seed found one lower by over 0.1 eV for 29 (18%), by 1.12 eV at most, and only a higher one for 25. It found one for 1 of the 2 that had none.", "In 14 random cases with no spin in the narrower cells, VASP's r²SCAN+rVV10 gave the saddles' heights over their two ends within 0.008 eV of this program's on average (1.0% of their mean size), and 0.04 eV at worst."], "search": "The learned potential PET-MAD relaxed 32 starts. Another learned potential relaxed the lowest again, with more starts. DFT relaxed 5 of the proposed structures.", "reaction": "0.5 H2(g) → H*", "its_energy_eV": {"covered": {"rev-vdW-DF2": -0.46, "r²SCAN+rVV10": -0.59, "optB88-vdW": -0.42, "RPBE": -0.32, "range": "0.27 eV, 60% of their mean size (0.17 eV without RPBE)", "signs": "agree"}, "clean": {"rev-vdW-DF2": -0.27, "r²SCAN+rVV10": -0.34, "optB88-vdW": -0.22, "RPBE": -0.18}}, "rise_from_the_clean_face_eV": {"rev-vdW-DF2": -0.19, "r²SCAN+rVV10": -0.25, "optB88-vdW": -0.2, "RPBE": -0.14, "range": "0.11 eV, 56% of their mean size (0.06 eV without RPBE)", "signs": "agree"}, "in_rev-vdW-DF2": {"bonded": "H to 3 Ni", "bonded_on_the_clean_face": "H to 2 Ni", "bonds_to_the_slab_Å": {"H1–Ni(l)": [1.69, 1.69, 1.72]}, "bader_charge_e": -0.23, "work_function_eV": {"the_layer_alone": 4.95, "with_it": 4.95}, "moment_of_the_cell_μB": {"the_layer_alone": 10.81, "with_it": 10.29}, "wavenumbers_cm-1": "789 871 1199", "structure_Å": "H1 0.00 0.00 2.75; Ni(l) 0.83 -0.54 1.38; Ni(l) -1.41 -0.14 1.83; Ni(l) 0.28 1.64 2.34"}, "doubts": ["Some of these results are doubtful; see the notes after them."], "notes_on_the_results": {"doubts": ["H* has a moment in r²SCAN+rVV10 that differs from rev-vdW-DF2's by over 2 μB, so that energy may include the slab's own magnetism.", "The layer alone has a moment in r²SCAN+rVV10 that differs from rev-vdW-DF2's by over 2 μB, so that energy may include the slab's own magnetism."]}, "run_times": ["a search for a fragment's layers with the learned potential PET-MAD (97 atoms): 2,556 s on 16 vCPUs (AMD EPYC).", "anneals by molecular dynamics, and relaxations with a learned potential, and not DFT (96 atoms): 114 s on one shared H100.", "relaxations with a learned potential, and not DFT, 2 runs (96 to 97 atoms): 1 to 3 s each on one shared H100.", "rev-vdW-DF2 relaxation of a slab in our DFT code, 9 runs (96 to 97 atoms): 172 to 462 s each on 16 vCPUs (AMD EPYC, Intel Xeon).", "rev-vdW-DF2 single point on a slab in our DFT code, with a search for lower electronic states, 4 runs (96 to 97 atoms): 154 to 377 s each on 16 vCPUs (AMD EPYC).", "a search for a fragment's poses with the learned potential PET-MAD (97 atoms): 77 s on 16 vCPUs (Intel Xeon).", "r²SCAN+rVV10 single point on a slab in our DFT code, with a search for lower electronic states, 2 runs (96 to 97 atoms): 1,153 to 1,314 s each on 16 vCPUs (AMD EPYC, Intel Xeon).", "optB88-vdW single point on a slab in our DFT code, with a search for lower electronic states, 2 runs (96 to 97 atoms): 274 to 277 s each on 16 vCPUs (AMD EPYC).", "RPBE single point on a slab in our DFT code, with a search for lower electronic states, 2 runs (96 to 97 atoms): 251 to 585 s each on 16 vCPUs (AMD EPYC, Intel Xeon).", "rev-vdW-DF2 force constants of an adsorbate by finite differences in our DFT code (97 atoms): 185 s on 16 vCPUs (AMD EPYC)."]}